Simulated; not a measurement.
{"formula": "AlSnSbO6", "space_group": "P-31c", "property": "point defect", "of": {"defect": "Mg on Al's site"}, "method": {"name": "r²SCAN supercell at one k-point, searched from several starting structures in PBEsol, corrected for its size, and set against HSE06's band edges", "program": "VASP 6.6.1, with our DFT code for the band edges and the permittivity, and pydefect 0.10.1 for the correction", "known_error": "Twenty-four acceptors' levels were 0.26 eV from measured ones on average, and mostly too deep, and localised holes were up to 0.8 eV too deep; formation energies were 0.5 eV off for Schottky and Frenkel pairs, nearly all in halides, and a like calculation of neutral oxygen vacancies was 0.8 eV off."}, "notes": ["Charges from +1 to −1 were calculated, in a supercell of 72 atoms whose images lie 10.0 Å apart. There, at one mean-value k-point, away from Γ, VASP relaxed eight defect structures with PBEsol, and then, with r²SCAN, the best at each charge that the defect held. A relaxation stops, often at its first step in the second functional, once it is predicted to gain under 4 meV more in the first or 8 meV in the second, and that gain is counted. One that runs out of steps may have up to 50 meV left. The size correction (after Kumagai and Oba) uses a static permittivity of 10.7 to 12.3 by axis.", "The remaining notes are on the crystal's structure and ground state.", "The gap in r²SCAN is typically 20 to 30% too narrow, by our tests."], "caution": "Some of these results are doubtful; see the notes after them.", "values": {"host_band_gap_eV": 3.56, "stable_charges": [0, -1], "further_charges_may_be_stable": true, "transition_levels": [{"charges": "0/-1", "above_valence_band_eV": 1.27, "below_conduction_band_eV": 2.29, "kind": "hole localised at the defect"}], "formation_energy_with_fermi_level_at_valence_band_top_eV": {"0": 2.25, "-1": 3.53}, "formation_energy_with_fermi_level_in_mid_gap_eV": 1.74, "growth_for_these_energies": {"favours_the_defect": "most", "chemical_potentials_from_elements_at_0_K_eV": {"Mg": -5.26, "Al": -6.62}, "in_equilibrium_with": ["the phases into which the crystal would decompose, in its place", "O₂ gas at 1000 K and 1 bar", "solid AlSbO₄ from OQMD", "solid Al₂O₃ from the Materials Project", "solid MgSb₂O₆ from the Materials Project"]}, "unpaired_electrons": {"0": 1, "-1": 0}, "capture_of_a_carrier": {"charge_before": 0, "captures": "electron", "zero_phonon_line_eV": 2.29, "relaxation_energy_eV": 1.07, "mean_phonon_energy_meV": 56, "huang_rhys_factor": 19.2, "classical_barrier_to_nonradiative_capture_eV": 0.35, "emission_peak_if_radiative_eV": 1.22, "emission_width_at_300_K_eV": 0.65}}, "structure": {"cell": {"a": 4.997, "c": 8.867}, "sites": [["Al", "2c", "1/3", "2/3", 0.25], ["Sn", "2b", 0, 0, 0], ["Sb", "2d", "2/3", "1/3", 0.25], ["O", "12i", 0.0113, 0.3521, 0.1323]], "relaxed_in": "r²SCAN", "starting_structure": "a calculated one from the Alexandria database"}, "ground_state": {"method": "r²SCAN", "program": "our DFT code", "energy_above_hull_meV_per_atom": 42, "magnetic_order": "none"}, "notes_on_the_results": {"notes": ["Aligned by the mean electrostatic potential, HSE06's valence-band top lies 0.89 eV below r²SCAN's, and its conduction-band bottom 0.17 eV above r²SCAN's, whose gap is 2.49 eV with the supercell's settings. These values leave out spin–orbit coupling, which hardly changes the ground state's gap. Unless it is said below, a deep level stays put while those edges move, so its depth changes by that edge's shift.", "At the level (0/−1) the hole is localised on a single O (one with 1 Mg, 1 Sb and 1 Sn neighbours). Its energy is taken from the orbital that it empties, in the distorted cell with that orbital filled, since r²SCAN would spread it out, and moves with the valence-band top from r²SCAN to HSE06. It isn't known whether the defect can turn positive, since no starting structure put a second hole into the first one's distortion.", "At a charge of −1, it has 6 O at 2.00 Å, where Al had 6 O at 1.90 Å. At a charge of 0 the defect has the localised hole. 71% of its orbital is on one O, with 22% in all on three more O nearby. The first O's bond to Sb, of 1.95 Å, lengthens by 0.11 Å, its bond to Mg, of 2.00 Å, lengthens by 0.05 Å, and its bond to Sn, of 2.03 Å, lengthens by 0.12 Å.", "These energies put the crystal 42 meV per atom above its competing phases of other formulas, so it is taken as level with them, which narrows the chemical potentials' range or fixes them.", "At a charge of 0 the defect can capture an electron from the conduction-band bottom, which frees 2.29 eV. The atoms then move, by 2.3 amu^½ Å in mass-weighted distance, and give 1.07 eV to phonons, so the emission peaks at 1.22 eV. Of that relaxation, 0.35 eV is the correction for the cell's size, mostly for the ions' polarisation beyond it. The motion and its forces are only those within the cell. By the forces that set off that motion, the phonons' mean energy is 56 meV, and so the Huang–Rhys factor is 19. That makes the band 0.57 eV wide at half its height in the cold, and 0.65 eV at 300 K. The two states' parabolas cross 0.35 eV up, which is the classical barrier to capture without light. Any error in HSE06's gap passes into these energies. Stiff modes rule the phonons' mean energy, so the Huang–Rhys factor is a lower bound. In our tests in GaN, this method's emission peaks were 0.15 to 0.9 eV too low.", "By this method a hole also traps itself in the perfect crystal, by 0.66 eV, so no more than the rest of its depth binds it to the defect.", "With the Fermi level at the valence-band top, the formation energy is 3.35 eV at a charge of +1. By these runs that charge is never stable, and in a larger cell the defect may not keep it.", "O₂ is taken as no richer than at 1000 K and 1 bar, and all else is at 0 K. With the Fermi level less than 0.04 eV below the conduction-band bottom its energy is below zero, so it would form until it had pushed the Fermi level back.", "Only the nearest neighbours are listed, so longer bonds may be left out. HSE06 often makes so wide a gap too narrow, by a few tenths of an eV or, in the widest, by over 2 eV, so levels may lie further from one edge or both than is given, and one just inside the true gap may be missed. The edges' error also passes into the formation energies of charged states, and of those with a shallow or localised carrier."]}, "run_times": {"this_property": ["Our DFT code, r²SCAN single point (18 atoms, 75 k-points): 11 s on 4 vCPUs (Intel Xeon).", "Our DFT code, HSE06 single point with band energies (18 atoms, 75 k-points, bands at 1 k-point): 76 s on 16 vCPUs (Intel Xeon).", "Our DFT code, r²SCAN single point with band energies (18 atoms, 144 k-points, bands at 4 k-points): 13 s on 4 vCPUs (Intel Xeon).", "Our DFT code, r²SCAN DFPT Γ-point phonons, permittivity and Born charges with their ground state (18 atoms, 75 k-points, further k-points of its own for the field's response): 55 s on 16 vCPUs (Intel Xeon).", "pydefect, finite-size charge corrections, 13 runs: 2 s each on 4 vCPUs (Intel Xeon), summing to 26 s.", "Its runs, timed or not, include those on the perfect crystal, and any on an element, but not those behind its hull of competing phases."]}}